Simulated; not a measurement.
{"formula": "SrPuO2Cl", "space_group": "P2_1/m", "property": "refractive index and optical absorption", "method": {"name": "r²SCAN by independent particles, moved to HSE06's gap, without excitons, local fields, phonons or spin–orbit coupling", "program": "dft", "known_error": "We have no test on magnets, and in our tests on 54 other crystals with direct gaps over 1.2 eV, it missed the refractive index measured below the gap by 3% on average."}, "notes": ["Spin–orbit coupling, which is left out, splits a partly filled f shell, and may change the gap and this spectrum markedly.", "The onsets share the error of HSE06's gap. We have no test on such magnets, and in our tests on four magnetic dioxides of actinides HSE06 missed the measured gap by 0.3 eV on average.", "Coordinates of k are in the reciprocal axes of the conventional cell.", "The remaining notes are on the crystal's structure and ground state.", "A partly filled 5f shell has several states in r²SCAN, and a calculation can end in one that is up to 0.1 eV per atom above the lowest, with another gap and another ranking of the magnetic orders.", "r²SCAN puts the filled 5f levels of plutonium too high and the empty ones too low, so the real gap may be much wider than r²SCAN's, as it was by 1.5 to 2 eV in our tests of three dioxides.", "The ground state's two gaps alone don't show whether spin–orbit coupling has inverted the bands.", "With spin–orbit coupling a gap in r²SCAN is usually too narrow, unless the bands are inverted, so it needn't be nearer the real one than the gap without.", "r²SCAN can choose the wrong magnetic order, or give one to a crystal that really has none."], "caution": "Some of these results are doubtful; see the notes after them.", "structure": {"cell": {"a": 6.753, "b": 4.294, "c": 7.917, "beta": 108.9}, "sites": [["Sr", "2e", 0.1748, 0.25, 0.4254], ["Pu", "2e", 0.1713, 0.25, 0.9239], ["O", "2e", 0.9533, 0.25, 0.0925], ["O", "2e", 0.9932, 0.25, 0.6453], ["Cl", "2e", 0.5373, 0.25, 0.2655]], "relaxed_in": "r²SCAN", "starting_structure": "a calculated one from the Open Quantum Materials Database"}, "values": {"refractive_index_at_long_wavelengths": 1.91, "electronic_permittivity": 3.64, "refractive_index_at_589_nm": 2.03, "refractive_index_at_589_nm_by_polarisation": {"at 54° from a": 1.92, "at 35° from c": 2.0, "along b": 2.17}, "birefringence_at_long_wavelengths": 0.112, "birefringence_at_589_nm": 0.248, "abbe_number": null, "onset_of_direct_absorption_at_1_per_μm_eV": 2.33, "onset_above_band_gap_eV": 0.09, "onset_of_direct_absorption_at_10_per_μm_eV": 2.56, "direct_absorption_at_589_nm_per_μm": 0, "efficiency_of_an_ideal_solar_cell_0.5_μm_thick_by_direct_absorption_percent": 15.2}, "ground_state": {"method": "r²SCAN", "program": "dft", "energy_above_hull_meV_per_atom": 89, "magnetic_order": "ferromagnetic", "kind_of_order_is_decided_in_this_method": false}, "notes_on_the_results": {"notes": ["Every transition is moved up by 1.61 eV, which makes the least direct gap 2.24 eV, as in HSE06. That is also its band gap.", "The transition across r²SCAN's least direct gap, at the zone-boundary point k = (0.5, 0, −0.5), is forbidden or nearly so: its Kane energy 2|p|²/m is under 0.01 eV. No transition at that point up to 3.0 eV higher has a mean Kane energy of 1 eV.", "Some polarisation reaches 1 per μm at 2.31 eV, and at 2.62 eV all of them do, a spread of 0.32 eV. The first polarisation lies at 26° from a and the last at 30° from c, 75° apart.", "Up to 9 eV, the mean ε₂, smoothed by 0.1 eV, has peaks of 1.2 at 2.7 eV, 0.80 at 3.8 eV and 1.7 at 6.5 eV.", "The mean index rises by 0.3194 from 656 to 486 nm, for an Abbe number of 3.2, which doesn't count, since the crystal absorbs at or near those wavelengths.", "Sunlight (AM1.5G) offers 9.9 mA/cm² above the band gap of 2.24 eV, of which a film 500 nm thick on a mirror, with no reflection at its front, absorbs 8.5. With only the radiative loss of a perfect absorber with that gap, a film's efficiency would be 15.2%. That is as uncertain as the absorption near the edge.", "The shift exceeds the gap that it corrects, so the strength of the absorption near the edge is uncertain. Where that absorption is strong, the index is uncertain too, even at long wavelengths. In a magnet one shift for all transitions is crude, and those within an ion's own shell, which colour many such crystals, are missing. With Pu, spin–orbit coupling could lower the edge by anything from almost nothing to about 1.2 eV, and no value from this spectrum is corrected for that. If p, d or f levels of Pu form a band edge, spin–orbit coupling mixes them, which can brighten a weak or forbidden transition, though not one that parity forbids, and can shrink the spread between polarisations. r²SCAN misplaces the f levels of Pu, so the transitions from or to them are unreliable.", "The remaining notes are on the crystal's structure and ground state.", "The ground state's moments on plutonium are the spins alone, without the orbital moments that spin–orbit coupling brings. The real moments on plutonium, and their order, may be quite different, or they may vanish.", "The magnetic order is undecided, since the lowest states are too close to rank with confidence."]}, "run_times": {"this_property": ["HSE06 single point with band energies, 2 runs (10 atoms, 45 k-points, bands at 9 k-points, spin-polarised): 3.9 to 7.0 min each on 16 vCPUs (Intel Xeon).", "PBEsol+U single point, 2 runs (10 atoms, 12 k-points, spin-polarised): 9 to 18 s each on 4 vCPUs (Intel Xeon).", "PBEsol+U search for the lowest filling of the orbitals (10 atoms, 12 k-points, spin-polarised, light settings): 39 s on 4 vCPUs (Intel Xeon).", "r²SCAN single point with independent-particle optics, 2 runs (10 atoms, 240 k-points, spin-polarised): 53 s (1 k-point for the optics, 49 empty bands) and 8.5 min (76 empty bands, k·p interpolation between the k-points) on 16 vCPUs (Intel Xeon).", "Together these used 5.5 vCPU-hours."]}}